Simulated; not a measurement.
{"formula": "C6H8CdI2N4", "space_group": "C2/c", "property": "spin–orbit splittings at the band edges", "method": {"name": "r²SCAN with spin–orbit coupling", "program": "dft", "known_error": "In our tests on 11 semiconductors with no atom heavier than tellurium, r²SCAN's split-off energies were typically 5% under the measured ones (in Carrier and Wei, arXiv:cond-mat/0403409), while its gaps are usually too narrow, and its spin splittings have had only one test against measurement (Sakano et al., arXiv:1205.3005)."}, "notes": ["The bands, and so the gap, were made self-consistent with spin–orbit coupling, with no atom moved.", "The crystal has an inversion, which with time reversal keeps every level twofold, so no band's spins are split.", "Coordinates of k are in the reciprocal axes of the conventional cell.", "The remaining notes are on the crystal's structure and ground state.", "The gap in r²SCAN+rVV10 is typically 20 to 30% too narrow, by our tests."], "structure": {"cell": {"a": 18.394, "b": 4.194, "c": 14.692, "beta": 94.44}, "sites": [["Cd", "4e", 0, 0.0557, 0.25], ["C", "8f", 0.1711, 0.1839, 0.1931], ["C", "8f", 0.1759, 0.0485, 0.559], ["C", "8f", 0.2169, 0.1331, 0.1227], ["N", "8f", 0.1066, 0.0433, 0.1739], ["N", "8f", 0.1108, 0.0958, 0.5922], ["H", "8f", 0.0677, 0.2232, 0.5643], ["H", "8f", 0.181, 0.3159, 0.2559], ["H", "8f", 0.1872, 0.1455, 0.4937], ["H", "8f", 0.2278, 0.2851, 0.8811], ["I", "8f", 0.0621, 0.4514, 0.8792]], "relaxed_in": "r²SCAN+rVV10", "starting_structure": "a measured one from the Crystallography Open Database"}, "values": {"r²SCAN_gap_without_the_coupling_eV": 3.82, "r²SCAN_gap_with_the_coupling_eV": 3.75, "valence_top_at": "near k = (0.5, 0, −0.08)", "conduction_bottom_at": "near k = (0, 0.5, 0)", "valence_spin_splitting_meV": 0, "valence_spin_splitting_coefficient_α_eV_Å": 0, "conduction_spin_splitting_meV": 0, "conduction_spin_splitting_coefficient_α_eV_Å": 0}, "ground_state": {"method": "r²SCAN+rVV10", "program": "dft", "energy_above_hull_meV_per_atom": 221, "magnetic_order": "none"}, "notes_on_the_results": {"notes": ["Without the coupling, neither edge is a threefold level that lies clear of the other bands, so no split-off energy is given."]}, "run_times": {"this_property": ["r²SCAN single point (42 atoms, 20 k-points): 16 s on 4 vCPUs (AMD EPYC).", "r²SCAN single point (42 atoms, 80 k-points): 11 s on 16 vCPUs (AMD EPYC).", "r²SCAN single point with band energies, 2 runs (42 atoms, 20 k-points): 22 s (bands at 26 k-points) and 26 s (bands at 64 k-points) on 16 vCPUs (AMD EPYC).", "r²SCAN+SOC single point with band energies (42 atoms, 20 k-points, with a search for the band edges over many further k-points): 38 s on 16 vCPUs (AMD EPYC).", "Together these used 27 vCPU-minutes."]}}